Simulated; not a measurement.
{"formula": "Sr3BiO3Cl3", "space_group": "Pnma", "property": "orbital make-up of the electronic states", "method": {"name": "r²SCAN, with Löwdin's projections of the states", "program": "our DFT code", "known_error": "In our tests on 61 crystals, our DFT code and VASP agreed within 0.05 eV on a centre and 1 point on a share nine times in ten, but another choice of orbitals often changes a share by 10 to 60% of itself, and typically moves a centre by 0.1 eV, or by 0.3 for an early metal's d and 0.7 for a metal's p."}, "notes": ["Our DFT code projects the states on free atoms' orbitals, made orthogonal by Löwdin's method, and our own script averages over energy, so counts and shares are approximate.", "A shell's centre is the mean energy of the middle 80% of its filled states, over all its element's atoms, and its marks are the means around their 10% and 90% points. Its count includes its share of the bonds, so a formally empty shell has one too.", "What a shell has below the lowest energy that is counted, as in the 2s bands of N, O and F, is left out, so its count can be short.", "Energies are from the valence-band top, and states are counted down to −12 eV, or −17 for Bi 6s. A shell may have gaps between its marks, so its centre is a mean and needn't be a level. Weight in a distant band can pull a mark far out, and the centre too.", "The shares of the highest filled and the lowest empty state are means over any states that are degenerate with them. Those within 0.3 eV can differ, since a flatter band nearby can outweigh that state.", "The rest of the states lies in shells that aren't named, such as most elements' outer s, or in no orbital, as between the atoms. Most metals' empty p shells aren't projected on, so their neighbours' counts and shares take in part of that weight.", "The empty d shell of Sr is projected on for the shares, and not for the counts.", "The d shell of Sr is wide enough to take in part of the neighbours' states, so its weight in the filled states can be too high.", "These states are calculated without spin–orbit coupling, which would split Bi 6p.", "The remaining notes are on the crystal's structure and ground state.", "With spin–orbit coupling a gap in r²SCAN is usually too narrow, so it needn't be nearer the real one than the gap without."], "caution": "The crystal's structure or ground state is in some doubt; see the notes after the results.", "structure": {"cell": {"a": 6.696, "b": 11.484, "c": 11.662}, "sites": [["Sr", "4c", 0.1533, 0.25, 0.0306], ["Sr", "8d", 0.1685, 0.0704, 0.3907], ["Bi", "4c", 0.0979, 0.25, 0.6302], ["O", "4c", 0.2927, 0.25, 0.4925], ["O", "8d", 0.0773, 0.624, 0.4501], ["Cl", "4c", 0.4154, 0.25, 0.2301], ["Cl", "8d", 0.0994, 0.5061, 0.1431]], "relaxed_in": "r²SCAN", "starting_structure": "a calculated one from the Materials Project"}, "values": {"filled_shells": {"Bi 6s": {"electrons_per_atom": 1.6, "centre_eV": -7.63, "lower_mark_eV": -8.7, "upper_mark_eV": -1.8}, "Bi 6p": {"electrons_per_atom": 1.6, "centre_eV": -2.25, "lower_mark_eV": -3.0, "upper_mark_eV": -0.5}, "O 2p": {"electrons_per_atom": 5.2, "centre_eV": -1.06, "lower_mark_eV": -2.7, "upper_mark_eV": -0.2}, "Cl 3p": {"electrons_per_atom": 5.8, "centre_eV": -1.94, "lower_mark_eV": -2.9, "upper_mark_eV": -1.1}}, "shares_within_0.3_eV_of_the_valence_band_top_percent": {"O 2p": 76, "Cl 3p": 7, "Bi 6p": 6, "Bi 6s": 4, "Sr 4d": 3, "the rest": 3}, "shares_within_0.3_eV_of_the_conduction_band_bottom_percent": {"Bi 6p": 50, "O 2p": 18, "Sr 4d": 10, "Bi 6s": 2, "Cl 3p": 2, "the rest": 18}, "shares_of_the_highest_filled_state_percent": {"O 2p": 70, "Bi 6p": 9, "Bi 6s": 7, "Cl 3p": 7, "Sr 4d": 4, "the rest": 2}, "shares_of_the_lowest_empty_state_percent": {"Bi 6p": 56, "O 2p": 16, "Sr 4d": 11, "Cl 3p": 1, "the rest": 16}}, "ground_state": {"method": "r²SCAN", "program": "our DFT code", "energy_above_hull_meV_per_atom": 0, "magnetic_order": "none"}, "notes_on_the_results": {"notes": ["The remaining notes are on the crystal's structure and ground state.", "The ground state's band edges weren't searched for again with spin–orbit coupling, so its gap with that may be too wide.", "Without spin–orbit coupling, a wide gap in r²SCAN of an oxide of Bi is typically within about 10% of the measured edge of absorption."]}, "run_times": {"this_property": ["Our DFT code, r²SCAN single point with density of states, 2 runs (40 atoms, 36 k-points, 225-point k-mesh for the density of states): 87 s to 1.7 min each on 16 vCPUs (AMD EPYC).", "Of these, the runs added for the analysis of the shells (methods run: r²SCAN) used 27 vCPU-minutes.", "Of these, the runs added for the analysis of the band edges (methods run: r²SCAN) used 23 vCPU-minutes.", "A calculation may also rest on runs that weren't added for it."]}}